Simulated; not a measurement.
{"material": "amorphous Si₅₅Mg₃₅Zr₁₀ oxide", "family": "silicate glasses and oxynitrides", "design": {"base": "Si", "second": "Zr", "second_percent": 10, "third": "Mg", "third_percent": 35, "fourth": null, "fourth_percent": 0, "nitrogen": 0}, "nominal_atomic_percent": {"Mg": 13.21, "O": 62.26, "Si": 20.75, "Zr": 3.77}, "method": "One cell of this glass, which learned potentials quenched from the melt and DFT then relaxed. One cell's values scatter about the glass's. Springs kept the hot anions from pairing. So fast a quench leaves more disorder than a real glass has, and the composition may really crystallise or unmix. VASP then calculated the cells in r²SCAN+rVV10 at one k-point, without spin. A cell counts as relaxed if no force is over 0.15 eV/Å. A learned potential proposes how the ions follow a strain or a field, and directions in which it slides are pinned. That can leave one cell's modulus a fifth too high. The moduli are Voigt's averages, an upper bound. Neighbours are counted within 1.32 times the cation's usual distance to its three nearest anions, and their means are over the cations. The mean bond length averages each kind of bond's median. The formation energy is from the elements' crystals and molecules, whose runs had their own cutoff and k-meshes, with no correction. The electrons' responses are plain r²SCAN's. The spectrum is of independent electrons on a finer mesh, with the empty bands raised by HSE06's shift. Tauc's line is fitted where α is 30,000 to 200,000 per cm, and no gap is given where it ends well below the cells' lowest transitions. The index is at 633 nm, from ε∞ in a finite field, with that spectrum's dispersion.", "check_against_measurements": {"summary": "Against measurements on dense films and bulk glasses of oxides and oxynitrides, this method's mean error, and its root-mean-square error in a change, were: density 1% low and 5% (45 cases); Young's modulus 18% low and 21% (29 cases); index 1% high and 3% (34 cases); dielectric constant κ 3% low and 37% (76 cases); Tauc gap 13% low and 23% (31 cases, and 1 with no value). Over amorphous materials of all sorts, they were 1% high and 2% for 50 bond lengths, and 1% high and 13% for 53 coordination numbers. No formation energy or thermal conductivity was compared.", "properties": {"density": {"bar": "met", "least_change_taken_as_resolved": "12%"}, "Young's modulus": {"bar": "missed, with an error in a change of 21% (23% among films), against a bar of 11% and 64% for predicting no change", "least_change_taken_as_resolved": "26%"}, "refractive index": {"bar": "missed, with an error in a change of 4.1% among films, against a bar of 3.5% and 19% for predicting no change", "least_change_taken_as_resolved": "7%"}, "dielectric constant κ": {"bar": "missed, with an error in a change of 37% (45% among films), against a bar of 15% and 90% for predicting no change", "least_change_taken_as_resolved": "57%"}, "Tauc gap": {"bar": "missed, with an error in a change of 23%, against a bar of 9% and 39% for predicting no change", "least_change_taken_as_resolved": "26%"}, "mean bond length": {"bar": "missed, with an error in a change of 2.7% among films, against a bar of 2% and 22% for predicting no change", "least_change_taken_as_resolved": "4%"}, "mean coordination number": {"bar": "missed, with an error in a change of 13% (15% among films), against a bar of 10% and 69% for predicting no change", "least_change_taken_as_resolved": "17%"}}}, "atoms_in_the_cell": {"Mg": 13, "O": 63, "Si": 21, "Zr": 4}, "density_g_per_cm3": 2.837, "youngs_modulus_gpa": 69.744, "mean_coordination": 4.474, "mean_bond_length_angstrom": 1.839, "formation_energy_ev_per_atom": -3.036, "bulk_modulus_gpa": 54.526, "shear_modulus_gpa": 27.099, "failures": [], "structure_from_the_learned_potential": {"cubic_cell_side_angstrom": 11.036, "positions_angstrom": {"Mg": [[5.776, 10.298, 7.755], [2.094, 1.256, 4.011], [7.402, 3.49, 3.932], [8.615, 10.759, 8.699], [7.889, 5.871, 0.962], [5.485, 2.052, 6.551], [5.588, 8.369, 5.386], [6.805, 7.587, 2.888], [10.074, 4.69, 3.543], [3.873, 3.24, 10.332], [2.799, 2.704, 7.48], [0.7, 2.039, 9.606], [2.47, 8.495, 7.115]], "O": [[6.331, 8.538, 7.164], [9.432, 1.866, 6.501], [0.001, 6.524, 3.323], [9.232, 2.677, 3.465], [3.72, 9.321, 1.632], [2.699, 10.408, 10.455], [0.757, 2.775, 7.428], [1.625, 8.201, 0.48], [1.414, 9.888, 8.035], [10.616, 3.209, 10.752], [10.476, 8.887, 1.928], [0.089, 3.747, 2.046], [7.861, 1.5, 1.075], [10.457, 0.685, 8.817], [2.129, 6.344, 7.1], [5.967, 5.217, 6.084], [8.581, 8.832, 8.669], [10.402, 10.132, 6.288], [3.912, 9.839, 8.228], [5.526, 1.937, 10.985], [2.283, 1.143, 8.631], [8.75, 0.389, 4.553], [5.055, 0.201, 6.089], [8.493, 4.814, 5.181], [7.553, 0.163, 7.046], [6.668, 4.543, 8.57], [2.047, 2.99, 0.051], [2.461, 6.728, 9.575], [6.929, 7.045, 4.694], [2.928, 4.2, 8.748], [8.349, 4.517, 2.281], [6.752, 7.035, 9.326], [2.428, 0.49, 5.852], [3.677, 9.009, 5.626], [5.058, 2.075, 8.507], [0.267, 4.711, 5.268], [4.522, 6.189, 8.085], [9.276, 4.224, 8.301], [5.91, 2.358, 2.537], [9.63, 8.414, 4.362], [3.779, 10.885, 3.762], [1.057, 5.507, 0.378], [7.053, 2.247, 5.446], [0.645, 9.976, 3.96], [5.691, 10.967, 1.75], [5.621, 8.994, 3.469], [8.072, 6.628, 7.072], [6.606, 11.021, 9.45], [0.919, 8.056, 5.659], [8.599, 7.22, 2.184], [3.436, 6.503, 1.01], [5.046, 5.2, 10.4], [3.433, 5.689, 4.861], [7.657, 2.306, 9.284], [3.217, 2.595, 3.248], [8.191, 4.386, 10.772], [4.385, 4.15, 1.449], [1.443, 10.608, 1.587], [4.066, 3.388, 6.131], [10.27, 0.549, 2.425], [5.328, 4.206, 3.912], [6.063, 6.364, 1.524], [0.262, 1.542, 4.686]], "Si": [[4.627, 4.679, 5.336], [2.966, 5.755, 8.369], [0.136, 10.234, 2.435], [4.784, 5.645, 0.924], [4.553, 3.256, 2.811], [2.407, 9.598, 0.75], [9.945, 7.688, 2.917], [4.719, 10.05, 2.682], [3.73, 10.624, 5.446], [6.288, 1.35, 1.314], [5.772, 5.796, 9.034], [7.429, 5.942, 5.749], [9.937, 1.281, 3.872], [0.826, 3.888, 0.6], [10.854, 9.146, 5.14], [8.006, 3.897, 9.232], [2.658, 10.584, 8.847], [8.098, 1.088, 5.891], [7.519, 7.864, 8.043], [6.217, 1.522, 9.493], [2.102, 6.708, 0.11]], "Zr": [[9.162, 3.041, 1.236], [1.496, 6.205, 5.086], [0.426, 0.558, 7.13], [10.187, 3.659, 6.665]]}}, "structure_relaxed_by_dft": {"cubic_cell_side_angstrom": 11.007, "positions_angstrom": {"Mg": [[5.782, 10.27, 7.734], [2.094, 1.27, 4.027], [7.382, 3.49, 3.918], [8.605, 10.737, 8.687], [7.863, 5.844, 0.964], [5.476, 2.057, 6.543], [5.557, 8.315, 5.37], [6.78, 7.565, 2.872], [10.048, 4.686, 3.54], [3.864, 3.203, 10.263], [2.781, 2.691, 7.433], [0.7, 2.055, 9.564], [2.431, 8.457, 7.091]], "O": [[6.317, 8.508, 7.132], [9.406, 1.874, 6.479], [0.007, 6.519, 3.297], [9.219, 2.685, 3.478], [3.691, 9.27, 1.647], [2.717, 10.368, 10.426], [0.758, 2.766, 7.393], [1.596, 8.179, 0.469], [1.414, 9.867, 8.014], [10.588, 3.182, 10.733], [10.433, 8.883, 1.917], [0.094, 3.741, 2.053], [7.849, 1.473, 1.094], [10.429, 0.698, 8.786], [2.1, 6.314, 7.067], [5.987, 5.179, 6.085], [8.564, 8.819, 8.641], [10.356, 10.105, 6.278], [3.918, 9.833, 8.186], [5.519, 1.932, 10.969], [2.287, 1.153, 8.622], [8.718, 0.386, 4.536], [5.052, 0.21, 6.073], [8.503, 4.799, 5.173], [7.53, 0.174, 7.043], [6.655, 4.519, 8.545], [2.055, 2.984, 0.053], [2.47, 6.714, 9.541], [6.913, 7.011, 4.676], [2.894, 4.175, 8.713], [8.314, 4.5, 2.292], [6.727, 7.015, 9.287], [2.423, 0.503, 5.863], [3.656, 8.977, 5.618], [5.045, 2.073, 8.498], [0.29, 4.704, 5.239], [4.504, 6.149, 8.029], [9.269, 4.22, 8.286], [5.895, 2.337, 2.554], [9.589, 8.387, 4.349], [3.752, 10.861, 3.762], [1.02, 5.492, 0.35], [7.03, 2.252, 5.43], [0.629, 9.958, 3.952], [5.652, 10.93, 1.745], [5.598, 8.968, 3.474], [8.081, 6.612, 7.055], [6.592, 10.978, 9.443], [0.912, 8.037, 5.647], [8.569, 7.195, 2.171], [3.394, 6.461, 1.023], [5.012, 5.19, 10.356], [3.467, 5.719, 4.852], [7.649, 2.29, 9.263], [3.203, 2.605, 3.261], [8.175, 4.364, 10.754], [4.389, 4.126, 1.444], [1.441, 10.591, 1.574], [4.059, 3.388, 6.111], [10.254, 0.579, 2.411], [5.33, 4.211, 3.901], [6.036, 6.35, 1.51], [0.264, 1.528, 4.702]], "Si": [[4.637, 4.681, 5.33], [2.944, 5.729, 8.331], [0.133, 10.224, 2.422], [4.757, 5.624, 0.914], [4.547, 3.251, 2.813], [2.394, 9.565, 0.746], [9.912, 7.675, 2.898], [4.687, 10.016, 2.684], [3.72, 10.596, 5.448], [6.273, 1.337, 1.326], [5.75, 5.773, 8.992], [7.434, 5.922, 5.736], [9.913, 1.283, 3.872], [0.827, 3.874, 0.602], [10.811, 9.121, 5.13], [7.999, 3.883, 9.212], [2.663, 10.565, 8.821], [8.073, 1.091, 5.878], [7.508, 7.843, 8.017], [6.208, 1.51, 9.481], [2.075, 6.686, 0.098]], "Zr": [[9.144, 3.023, 1.251], [1.508, 6.205, 5.034], [0.42, 0.563, 7.101], [10.166, 3.672, 6.635]]}}, "run_times": ["melt and quench on the learned potential PET-MAD-S 1.6 (with VASP's single points, to correct its pressure), 6 runs (98 to 103 atoms): 3,268 to 10,056 s each on 4 vCPUs (AMD EPYC, Intel Xeon).", "r²SCAN+rVV10 relaxation in VASP, 6 runs (98 to 103 atoms): 189 to 374 s each on 16 vCPUs (AMD EPYC).", "r²SCAN response to a field in VASP, 4 runs (98 to 101 atoms): 616 to 1,595 s each on 16 vCPUs (AMD EPYC, Intel Xeon).", "r²SCAN response to a field in VASP (again, by damped steps, as the Born charges had missed their sum rule) (101 atoms): 1,040 s on 16 vCPUs (Intel Xeon).", "r²SCAN+rVV10 force constants in VASP, 4 runs (98 to 101 atoms): 400 to 516 s each on 16 vCPUs (AMD EPYC, Intel Xeon).", "r²SCAN+rVV10 elastic constants in VASP, 6 runs (98 to 103 atoms): 715 to 997 s each on 16 vCPUs (AMD EPYC).", "HSE06 levels in VASP, 4 runs (98 to 101 atoms): 125 to 268 s each on 16 vCPUs (AMD EPYC, Intel Xeon).", "r²SCAN optical spectrum in VASP, 4 runs (98 to 101 atoms): 584 to 699 s each on 16 vCPUs (AMD EPYC)."]}